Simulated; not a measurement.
{"formula": "TlMnTiS3", "space_group": "Cmcm", "property": "orbital make-up of the electronic states", "method": {"name": "r²SCAN, with Löwdin's projections of the states", "program": "our DFT code", "known_error": "In our tests on 61 crystals, our DFT code and VASP agreed within 0.05 eV on a centre and 1 point on a share nine times in ten, but another choice of orbitals often changes a share by 10 to 60% of itself, and typically moves a centre by 0.1 eV, or by 0.3 for an early metal's d and 0.7 for a metal's p."}, "notes": ["Our DFT code projects the states on free atoms' orbitals, made orthogonal by Löwdin's method, and our own script averages over energy, so counts and shares are approximate.", "A shell's centre is the mean energy of the middle 80% of its filled states, over all its element's atoms, and its marks are the means around their 10% and 90% points. Its count includes its share of the bonds, so a formally empty shell has one too.", "Energies are from the Fermi level, and states are counted down to −12 eV, or −17 for Tl 6s, Tl 6p, Ti 3d and S 3p. A shell may have gaps between its marks, so its centre is a mean and needn't be a level. Weight in a distant band can pull a mark far out, and the centre too.", "Densities of states are of both spins, and are converged to about 5%, except beside narrow peaks and in dips. Those at the Fermi level are averaged over about 0.1 eV, so beside a steep edge they take in its tail.", "The rest of the states lies in shells that aren't named, such as most elements' outer s, or in no orbital, as between the atoms. Most metals' empty p shells aren't projected on, so their neighbours' counts and shares take in part of that weight.", "These states are calculated without spin–orbit coupling, which would split Tl 6p.", "The remaining notes are on the crystal's structure and ground state.", "Without a U, r²SCAN can turn an insulating sulfide or selenide with moments into a metal, as r²SCAN did GaV₄S₈ in our tests, though most such metals had no gap in HSE06 either.", "r²SCAN can give a metal moments that are too large, or that the real one lacks, and can choose the wrong order."], "values": {"filled_shells": {"Tl 6s": {"electrons_per_atom": 1.9, "centre_eV": -5.46, "lower_mark_eV": -7.2, "upper_mark_eV": -2.6}, "Tl 6p": {"electrons_per_atom": 1.0, "centre_eV": null, "lower_mark_eV": null, "upper_mark_eV": -1.6}, "Mn 3d": {"electrons_per_atom": 5.4, "centre_eV": -3.2, "lower_mark_eV": -5.0, "upper_mark_eV": -1.1}, "Ti 3d": {"electrons_per_atom": 2.7, "centre_eV": -2.86, "lower_mark_eV": null, "upper_mark_eV": -0.3}, "S 3p": {"electrons_per_atom": 4.8, "centre_eV": -3.8, "lower_mark_eV": -5.8, "upper_mark_eV": -1.7}}, "states_at_the_fermi_level_per_eV_per_atom": 0.28, "mean_states_per_eV_per_atom_in_ranges_from_the_fermi_level": {"−1.5 to 0 eV": 0.34, "−0.3 to 0 eV": 0.2, "0 to 0.3 eV": 0.42, "0 to 1.5 eV": 0.56}, "shares_at_the_fermi_level_percent": {"Ti 3d": 71, "Mn 3d": 11, "S 3p": 9, "Tl 6p": 4, "Tl 6s": 1, "the rest": 4}, "states_at_the_fermi_level_per_eV_per_atom_of_its_element": {"Tl 6s": 0.014, "Tl 6p": 0.07, "Mn 3d": 0.19, "Ti 3d": 1.19, "S 3p": 0.053}}, "structure": {"cell": {"a": 3.656, "b": 14.093, "c": 9.789}, "sites": [["Tl", "4c", 0, 0.2653, 0.25], ["Mn", "4c", 0, 0.555, 0.25], ["Ti", "4a", 0, 0, 0], ["S", "4c", 0, 0.9485, 0.25], ["S", "8f", 0, 0.38, 0.5336]], "relaxed_in": "r²SCAN", "starting_structure": "a calculated one from the Alexandria database"}, "ground_state": {"method": "r²SCAN", "program": "our DFT code", "energy_above_hull_meV_per_atom": 59, "magnetic_order": "antiferromagnetic"}, "notes_on_the_results": {"notes": ["Part of Tl 6p lies far down, among the s bands, which pull its lower mark down to −13.8 eV, and can pull its centre too, which comes out at −5.96 eV, so neither is given as a value.", "Part of Ti 3d lies far down, among the s bands, which pull its lower mark down to −7.4 eV, so that isn't given as a value.", "Within 1.5 eV of the Fermi level the density of states, per eV and atom and averaged over about 0.1 eV, is highest (1.06) at the upper end of that range. Within 1.5 eV of the Fermi level it is lowest (0.18) at −0.25 eV."]}, "run_times": {"this_property": ["Our DFT code, r²SCAN single point with density of states (24 atoms, 120 k-points, 630-point k-mesh for the density of states, spin-polarised): 3.5 min on 16 vCPUs (Intel Xeon)."]}}